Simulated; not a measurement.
{"material": "Pm-3m LaB₆(111) on Fm-3m NiSi₂(111)", "family": "joints between two conductors", "design": {"substrate": "NiSi2", "film": "LaB6", "fit": 1}, "method": "One abrupt interface between two stoichiometric slabs in vacuum, at 0 K, with the film strained to the substrate. Indices are on the axes of each space group's standard setting. Each crystal was relaxed beforehand in r²SCAN+rVV10 in VASP. The learned potential PET-MAD ranked its faces and endings, and with D3 chose the arrangement, and but for magnetic metals and some other magnets set the film's thinning and inner displacements and each slab's far face, which DFT holds as they are. r²SCAN+rVV10 in our DFT code (PAW, 480 eV, dipole correction) relaxed up to 6 Å on each side of the interface, and the same atoms of each slab alone, for up to three pairs of endings. The values are those of the pair with the highest work of separation less the cost of its two cuts, which is the potential's less what the bare slabs gain in DFT.", "check_against_measurements": {"summary": "The works were compared with published values for 30 pairs. The 6 pairs of solid elements, whose values rest on estimated surface energies, were 0.27 J/m² off (root mean square), but the 24 of a metal on a carbide, nitride or boride, mostly measured as liquid drops and then raised by 28% (the median by which the solid metals' calculated surface energies exceed their liquids' measured surface tensions), were 1.3 J/m² too high on average, and their differences hardly beat predicting none (1.15 against 1.26 J/m²). The work functions of 41 faces, nearly all of elements, were 0.31 eV off, and 0.11 eV too low on average. Works between other compounds, and the distance, are unchecked. About a fifth of the library was added after this comparison: most of its magnets, ordered alloys and semimetals, every crystal of over 24 atoms, and those with Pr, Nd or a noble gas.", "properties": {"work of separation": {"bar": "missed, with an error in a change of 1.18 J/m², against a bar of 0.45 and 1.44 for predicting no change", "least_change_taken_as_resolved": "1.45 J/m²"}, "contact potential": {"bar": "missed, with an error in a change of 0.41 eV, against a bar of 0.30 and 0.82 for predicting no change", "least_change_taken_as_resolved": "0.45 eV"}}}, "warnings": ["Nothing tests how far the two crystals would react in time, or whether this interface could be grown. Other faces, endings or oxygen contents can give very different values."], "substrate": {"formula": "NiSi2", "space_group": "Fm-3m", "lattice_lengths_A": [5.375, 5.375, 5.375], "face": "(111)", "cells_in_the_ending": 1, "outer_planes_before_relaxing": "Si, Ni at 0.8 Å, Si at 1.6 Å", "on_the_relaxed_bare_face": "each element's outermost atom lies at a depth of 0.0 Å for Si and 0.7 Å for Ni", "bare_work_function_eV": 4.66}, "film": {"formula": "LaB6", "space_group": "Pm-3m", "lattice_lengths_A": [4.148, 4.148, 4.148], "face": "(111)", "cells_in_the_ending": 1, "outer_planes_before_relaxing": "B₃, La at 0.5 Å, B₃ at 1.0 Å, B₃ at 2.4 Å", "on_the_relaxed_bare_face": "each element's outermost atom lies at a depth of 0.0 Å for B and 0.5 Å for La", "note": "The lattice lengths are the unstrained crystal's, and the bare levels the strained film's.", "bare_work_function_eV": 3.92}, "fit": "3 cells of LaB₆(111) on 7 of NiSi₂(111), with [2-1-1] along [2-31], in 87.6 Å² and 189 atoms; the film is strained by −1.0% and −1.0% in the plane and +0.6% along its normal", "values": {"work_of_separation_J_per_m2": 1.53, "shortest_distance_across_A": 2.09, "contact_potential_eV": -0.74}, "standard_errors": {}, "definitions": {"work_of_separation_J_per_m2": "The energy to part the interface into two relaxed slabs, with the film still strained.", "shortest_distance_across_A": "The shortest distance between an atom of the substrate and one of the film.", "contact_potential_eV": "The film's work function less the substrate's, on the bare faces that join."}, "search": ["the learned potential PET-MAD, with D3's dispersion, relaxed 32 placings, and has a work of separation of 1.71 J/m² for this one", "NiSi₂ ends, before relaxing and in one cell of its face, in Si, Ni at 0.8 Å, Si at 1.6 Å", "LaB₆ ends, before relaxing and in one cell of its face, in B₃, La at 0.5 Å, B₃ at 1.0 Å, B₃ at 2.4 Å"], "other_endings": [], "bonding": "shortest distance across 2.09 Å (B–Si, the film's atom first); contacts within 1.17 times their covalent radii and 0.7 Å of both atoms' shortest: B–Si 10.3 per nm² at 2.09–2.21 Å, La–Ni 3.4 per nm² at 3.35 Å", "structure": {"cell_A": [[-1.9, 9.874, 0.0], [-7.601, -6.582, 0.0], [0.0, 0.0, 38.4]], "symbols": "Si Ni Si Si Ni Si Si Ni Si Si Ni Si Si Ni Si Si Ni Si Si Ni Si Si Ni Si Si Ni Si Si Ni Si Si Ni Si Si Ni Si Si Ni Si Si Ni Si Si Ni Si Si Ni Si Si Ni Si Si Ni Si Si Ni Si Si Ni Si Si Ni Si Si Ni Si Si Ni Si Si Ni Si Si Ni Si Si Ni Si Si Ni Si Si Ni Si B B B La B B B B B B La B B B B B B La B B B B B B La B B B B B B La B B B B B B La B B B B B B La B B B B B B La B B B B B B La B B B B B B La B B B B B B La B B B B B B La B B B B B B La B B B B B B La B B B B B B La B B B", "substrate_atoms": 84, "positions_from_the_learned_potential_A": [[-5.7, -1.09, 7.66], [-5.7, -3.29, 8.42], [-3.8, -2.19, 9.14], [-5.7, -3.29, 10.71], [-3.8, -2.19, 11.51], [-5.7, -1.1, 12.26], [-3.79, -2.19, 13.81], [-5.71, -1.07, 14.55], [-5.7, -3.29, 15.11], [-5.68, -1.1, 16.9], [-5.7, -3.3, 17.25], [-3.92, -2.26, 18.4], [-7.6, 2.2, 7.66], [-7.6, 0.0, 8.42], [-5.7, 1.1, 9.14], [-7.6, 0.0, 10.71], [-5.7, 1.1, 11.51], [-7.6, 2.2, 12.26], [-5.72, 1.11, 13.81], [-7.62, 2.2, 14.6], [-7.6, 0.02, 15.41], [-7.62, 2.22, 17.0], [-7.54, 0.01, 17.71], [-5.58, 1.17, 18.4], [-3.8, 2.2, 7.66], [-3.8, 0.0, 8.42], [-1.9, 1.1, 9.14], [-3.8, 0.0, 10.71], [-1.9, 1.1, 11.51], [-3.8, 2.2, 12.26], [-1.91, 1.07, 13.81], [-3.8, 2.19, 14.56], [-3.8, -0.01, 15.34], [-3.8, 2.19, 16.83], [-3.8, 0.01, 17.65], [-2.03, 1.16, 18.4], [-5.7, 5.49, 7.66], [-5.7, 3.3, 8.42], [-3.8, 4.39, 9.14], [-5.7, 3.29, 10.71], [-3.8, 4.39, 11.51], [-5.7, 5.49, 12.26], [-3.78, 4.4, 13.81], [-5.67, 5.47, 14.55], [-5.71, 3.29, 15.34], [-5.71, 5.46, 16.9], [-5.69, 3.28, 17.65], [-3.8, 4.24, 18.4], [-7.6, -4.38, 7.66], [-0.0, 0.0, 8.42], [-7.6, 4.39, 9.14], [-0.0, 0.0, 10.71], [-7.6, 4.39, 11.51], [-7.6, -4.39, 12.26], [-7.61, 4.37, 13.81], [-7.63, -4.41, 14.55], [-0.02, -0.0, 15.4], [-7.62, -4.38, 16.9], [-0.05, 0.04, 17.71], [-7.6, 4.53, 18.4], [-1.9, 5.49, 7.66], [-1.9, 3.3, 8.42], [-7.6, -2.19, 9.14], [-1.9, 3.29, 10.71], [-7.6, -2.19, 11.51], [-1.9, 5.49, 12.26], [-7.61, -2.18, 13.81], [-1.88, 5.49, 14.6], [-1.89, 3.3, 15.34], [-1.86, 5.49, 17.0], [-1.92, 3.29, 17.65], [-7.48, -2.27, 18.4], [-1.9, -1.09, 7.66], [-3.8, 6.59, 8.42], [-1.9, 7.68, 9.14], [-3.8, 6.58, 10.71], [-1.9, 7.68, 11.51], [-1.9, -1.1, 12.26], [-1.9, 7.68, 13.83], [-1.9, -1.12, 14.6], [-3.79, 6.57, 15.41], [-1.92, -1.14, 17.0], [-3.82, 6.52, 17.71], [-1.9, 7.68, 18.52], [-4.6, 6.4, 30.74], [-1.33, 0.49, 30.73], [-5.45, -0.3, 30.74], [-3.8, 2.18, 30.32], [-2.98, -2.07, 29.98], [-2.42, -0.45, 29.98], [-4.09, -0.78, 29.98], [-3.35, -0.12, 28.5], [-3.92, -1.75, 28.5], [-2.22, -1.43, 28.5], [-6.33, -0.0, 27.96], [-3.61, 1.2, 27.51], [-3.04, 2.85, 27.51], [-4.75, 2.52, 27.51], [-4.01, 3.17, 26.06], [-4.54, 1.52, 26.06], [-2.85, 1.89, 26.06], [-3.17, -1.1, 25.58], [-4.25, 4.5, 25.07], [-5.57, 0.64, 25.07], [-1.57, 1.43, 25.07], [-4.62, 6.52, 23.65], [-1.39, 0.45, 23.63], [-5.41, -0.34, 23.64], [-3.79, 2.19, 23.13], [-3.0, -2.0, 22.67], [-2.46, -0.35, 22.61], [-4.16, -0.7, 22.63], [-3.44, -0.04, 21.12], [-3.97, -1.73, 21.22], [-2.28, -1.34, 21.19], [-6.47, -0.14, 20.86], [-3.68, 1.11, 19.81], [-2.92, 2.84, 19.81], [-4.8, 2.63, 19.81], [-0.8, 2.01, 30.74], [-7.03, -0.61, 30.73], [-3.55, 5.18, 30.74], [-1.9, 7.67, 30.32], [-1.08, 3.42, 29.98], [-8.12, -1.55, 29.98], [-2.19, 4.71, 29.98], [-1.45, 5.37, 28.5], [-2.02, 3.73, 28.5], [-7.92, -2.53, 28.5], [-4.43, 5.48, 27.96], [-1.7, 6.69, 27.51], [-8.74, 1.76, 27.51], [-2.85, 8.0, 27.51], [-2.11, 8.65, 26.06], [-2.64, 7.01, 26.06], [-8.55, 0.79, 26.06], [-1.27, 4.39, 25.58], [-0.45, 0.1, 25.07], [-3.66, 6.14, 25.07], [-7.29, 0.34, 25.07], [-0.8, 2.06, 23.64], [-7.14, -0.68, 23.65], [-3.49, 5.15, 23.63], [-1.9, 7.67, 23.2], [-1.11, 3.33, 22.63], [-8.17, -1.6, 22.67], [-2.27, 4.63, 22.61], [-1.5, 5.27, 21.18], [-2.05, 3.61, 21.12], [-7.92, -2.58, 21.22], [-4.47, 5.67, 20.86], [-1.74, 6.74, 20.52], [-8.77, 1.7, 20.52], [-2.79, 8.01, 20.52], [-6.5, 0.91, 30.74], [-5.13, 4.88, 30.73], [-7.35, -5.79, 30.74], [-5.7, -3.3, 30.32], [-6.78, 2.32, 29.98], [-6.22, 3.94, 29.98], [-7.89, 3.61, 29.98], [-7.15, 4.27, 28.5], [-7.72, 2.64, 28.5], [-6.02, 2.96, 28.5], [-0.63, 1.09, 27.96], [-5.51, -4.28, 27.51], [-4.94, -2.63, 27.51], [-6.65, -2.97, 27.51], [-5.91, -2.32, 26.06], [-6.44, -3.96, 26.06], [-4.75, -3.6, 26.06], [-6.97, 3.29, 25.58], [-6.16, -1.0, 25.07], [-7.46, -4.84, 25.07], [-5.38, 5.84, 25.07], [-6.51, 0.98, 23.63], [-5.19, 4.86, 23.64], [-7.24, -5.85, 23.65], [-5.69, -3.3, 22.98], [-6.67, 2.3, 22.61], [-6.13, 3.95, 22.63], [-7.83, 3.59, 22.67], [-7.11, 4.3, 21.22], [-7.62, 2.64, 21.19], [-5.91, 3.0, 21.12], [-0.45, 1.03, 20.87], [-5.55, -4.3, 20.16], [-4.9, -2.66, 20.16], [-6.65, -2.92, 20.16]], "relaxed_positions_A": [[-5.7, -1.09, 7.66], [-5.7, -3.29, 8.42], [-3.8, -2.19, 9.14], [-5.7, -3.29, 10.71], [-3.8, -2.19, 11.51], [-5.7, -1.1, 12.26], [-3.79, -2.2, 13.81], [-5.71, -1.06, 14.55], [-5.7, -3.3, 15.13], [-5.71, -1.1, 16.9], [-5.7, -3.3, 17.28], [-3.93, -2.28, 18.4], [-7.6, 2.2, 7.66], [-7.6, 0.0, 8.42], [-5.7, 1.1, 9.14], [-7.6, 0.0, 10.71], [-5.7, 1.1, 11.51], [-7.6, 2.2, 12.26], [-5.73, 1.12, 13.81], [-7.63, 2.2, 14.62], [-7.59, 0.02, 15.44], [-7.63, 2.21, 17.02], [-7.54, 0.02, 17.73], [-5.59, 1.2, 18.41], [-3.8, 2.2, 7.66], [-3.8, 0.0, 8.42], [-1.9, 1.1, 9.14], [-3.8, 0.0, 10.71], [-1.9, 1.1, 11.51], [-3.8, 2.2, 12.26], [-1.92, 1.06, 13.82], [-3.81, 2.19, 14.57], [-3.8, -0.02, 15.36], [-3.81, 2.18, 16.84], [-3.82, 0.0, 17.65], [-2.05, 1.13, 18.4], [-5.7, 5.49, 7.66], [-5.7, 3.3, 8.42], [-3.8, 4.39, 9.14], [-5.7, 3.29, 10.71], [-3.8, 4.39, 11.51], [-5.7, 5.49, 12.26], [-3.77, 4.39, 13.82], [-5.67, 5.46, 14.54], [-5.72, 3.28, 15.36], [-5.71, 5.47, 16.9], [-5.69, 3.3, 17.65], [-3.76, 4.23, 18.41], [-7.6, -4.38, 7.66], [-0.0, 0.0, 8.42], [-7.6, 4.39, 9.14], [-0.0, 0.0, 10.71], [-7.6, 4.39, 11.51], [-7.6, -4.39, 12.26], [-7.61, 4.37, 13.81], [-7.63, -4.41, 14.55], [-0.04, -0.01, 15.44], [-7.61, -4.4, 16.91], [-0.06, 0.03, 17.74], [-7.59, 4.53, 18.4], [-1.9, 5.49, 7.66], [-1.9, 3.3, 8.42], [-7.6, -2.19, 9.14], [-1.9, 3.29, 10.71], [-7.6, -2.19, 11.51], [-1.9, 5.49, 12.26], [-7.61, -2.19, 13.81], [-1.88, 5.49, 14.62], [-1.89, 3.29, 15.35], [-1.86, 5.48, 17.02], [-1.9, 3.26, 17.65], [-7.47, -2.28, 18.39], [-1.9, -1.09, 7.66], [-3.8, 6.59, 8.42], [-1.9, 7.68, 9.14], [-3.8, 6.58, 10.71], [-1.9, 7.68, 11.51], [-1.9, -1.1, 12.26], [-1.91, 7.68, 13.84], [-1.91, -1.13, 14.62], [-3.78, 6.54, 15.43], [-1.92, -1.15, 17.02], [-3.82, 6.5, 17.72], [-1.91, 7.67, 18.56], [-4.6, 6.39, 30.8], [-1.33, 0.49, 30.79], [-5.45, -0.3, 30.79], [-3.8, 2.18, 30.38], [-2.98, -2.07, 30.04], [-2.42, -0.45, 30.04], [-4.09, -0.78, 30.04], [-3.35, -0.12, 28.56], [-3.92, -1.75, 28.56], [-2.22, -1.43, 28.56], [-6.33, -0.0, 28.02], [-3.6, 1.2, 27.57], [-3.04, 2.85, 27.57], [-4.75, 2.52, 27.57], [-4.01, 3.17, 26.12], [-4.54, 1.52, 26.12], [-2.85, 1.89, 26.12], [-3.17, -1.1, 25.64], [-4.25, 4.5, 25.14], [-5.57, 0.65, 25.14], [-1.58, 1.43, 25.14], [-4.62, 6.51, 23.71], [-1.4, 0.44, 23.69], [-5.4, -0.34, 23.7], [-3.8, 2.19, 23.2], [-3.0, -2.03, 22.72], [-2.45, -0.37, 22.68], [-4.16, -0.72, 22.69], [-3.42, -0.06, 21.19], [-3.97, -1.75, 21.27], [-2.27, -1.37, 21.26], [-6.47, -0.12, 20.9], [-3.62, 1.14, 19.94], [-2.98, 2.87, 19.94], [-4.8, 2.56, 19.94], [-0.8, 2.01, 30.8], [-7.03, -0.61, 30.79], [-3.55, 5.18, 30.79], [-1.9, 7.67, 30.38], [-1.08, 3.42, 30.04], [-8.12, -1.55, 30.04], [-2.19, 4.71, 30.04], [-1.45, 5.36, 28.56], [-2.02, 3.73, 28.56], [-7.92, -2.53, 28.56], [-4.43, 5.48, 28.02], [-1.7, 6.69, 27.57], [-8.74, 1.76, 27.57], [-2.85, 8.0, 27.57], [-2.11, 8.65, 26.12], [-2.64, 7.01, 26.12], [-8.55, 0.79, 26.12], [-1.27, 4.39, 25.64], [-0.45, 0.09, 25.13], [-3.65, 6.14, 25.13], [-7.29, 0.34, 25.14], [-0.81, 2.07, 23.7], [-7.13, -0.68, 23.71], [-3.48, 5.15, 23.69], [-1.9, 7.68, 23.25], [-1.1, 3.34, 22.69], [-8.15, -1.59, 22.72], [-2.26, 4.64, 22.68], [-1.48, 5.3, 21.25], [-2.05, 3.65, 21.19], [-7.9, -2.57, 21.27], [-4.47, 5.65, 20.9], [-1.72, 6.74, 20.53], [-8.78, 1.72, 20.55], [-2.79, 8.0, 20.55], [-6.5, 0.91, 30.8], [-5.13, 4.87, 30.79], [-7.35, -5.79, 30.79], [-5.7, -3.3, 30.38], [-6.78, 2.32, 30.04], [-6.22, 3.94, 30.04], [-7.89, 3.61, 30.04], [-7.15, 4.27, 28.56], [-7.72, 2.64, 28.56], [-6.02, 2.96, 28.56], [-0.63, 1.09, 28.02], [-5.51, -4.28, 27.57], [-4.94, -2.63, 27.57], [-6.65, -2.97, 27.57], [-5.91, -2.32, 26.12], [-6.44, -3.96, 26.12], [-4.75, -3.6, 26.12], [-6.97, 3.29, 25.64], [-6.16, -1.0, 25.14], [-7.46, -4.83, 25.14], [-5.38, 5.83, 25.14], [-6.52, 0.98, 23.69], [-5.19, 4.85, 23.7], [-7.25, -5.84, 23.71], [-5.7, -3.3, 23.1], [-6.69, 2.3, 22.68], [-6.14, 3.96, 22.69], [-7.85, 3.61, 22.73], [-7.12, 4.31, 21.28], [-7.65, 2.65, 21.26], [-5.94, 2.98, 21.2], [-0.47, 1.03, 20.9], [-5.55, -4.3, 20.21], [-4.91, -2.66, 20.21], [-6.65, -2.92, 20.21]], "largest_force_eV_per_A": 0.069}, "run_times": ["structure search with the learned potential PET-MAD and D3 (189 atoms): 508 s on 16 vCPUs (AMD EPYC).", "r²SCAN+rVV10 relaxation of a slab in our DFT code, 3 runs (84 to 189 atoms): 58 to 264 s each on 16 vCPUs (AMD EPYC).", "r²SCAN+rVV10 single point of a slab in our DFT code, 3 runs (84 to 189 atoms): 51 to 293 s each on 16 vCPUs (AMD EPYC, Intel Xeon)."]}